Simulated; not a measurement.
{"formula": "Ca3InP3", "space_group": "Pnma", "property": "lattice thermal conductivity", "of": {"temperature_K": 600}, "method": {"name": "the phonons' Boltzmann equation with three-phonon, four-phonon and isotope scattering, and wave-like tunnelling between branches, on forces from r²SCAN", "program": "The DFT code, phono3py 4.13 and FourPhonon 1.3, with our own scripts for the force constants", "known_error": "In our test of r²SCAN near 300 K on 7 crystals with such strongly damped phonons, it was typically a factor of 1.4 from the measured value, and mostly too low."}, "notes": ["The crystal is taken as perfectly ordered, and any mixing of its elements on one kind of site, as in a solid solution, would usually lower the conductivity, and greatly if their masses differ widely.", "The conductivity is a mean over directions, for the perfect lattice as it is at 0 K, whether or not that survives to this temperature.", "The force constants were fitted to the forces in 50 randomly displaced supercells, with Born charges found by perturbation theory with r²SCAN.", "The strongest bonds set the cubic forces' share, which says little of a loosely held atom.", "The carriers' medians are weighted by the heat that each mode carries, and that of the free path needn't be the product of the other two. These medians follow whichever modes still carry the heat, so more scattering can raise them.", "Branches are counted from the lowest at each wavevector.", "The phonons' mesh has 195 wavevectors, and a listed mode's share of the heat is that of all its equivalent wavevectors together. The modes nearest Γ also stand for the longer waves that the mesh misses, so their shares, and those of the lowest frequencies, depend on the mesh.", "Tunnelling between branches is in the conductivity, and is left out of the shares of the heat and of the medians.", "The grains' walls are taken to scatter every phonon. The values by axis within one grain have the bulk crystal's tunnelling.", "An element's sites are numbered in the order in which the structure lists them.", "Wavevectors q are in the reciprocal axes of the conventional cell.", "The remaining notes are on the crystal's structure and ground state.", "The gap in r²SCAN is typically 20 to 30% too narrow, by our tests."], "caution": "Some of these results are doubtful; see the notes after them.", "values": {"conductivity_W_per_m_K": 1.2, "conductivity_by_axis_W_per_m_K": {"a": 0.94, "b": 1.7, "c": 1.0}, "isotopically_pure_conductivity_W_per_m_K": 1.2, "conductivity_in_100_nm_grains_W_per_m_K": 1.1, "conductivity_by_axis_within_one_100_nm_grain_W_per_m_K": {"a": 0.81, "b": 1.4, "c": 0.9}, "frequency_below_which_heat_is_carried_in_100_nm_grains_cm-1": {"50%": 57, "90%": 163}, "percent_of_heat_by_the_lowest_three_branches_in_100_nm_grains": 51, "lattice_thermal_diffusivity_mm2_per_s": 0.73, "isochoric_heat_capacity_MJ_per_m3_K": 1.68, "heat_carriers": {"median_free_path_nm": 12, "median_speed_km_per_s": 2.6, "median_lifetime_ps": 4.0, "percent_of_heat_capacity_that_carries_half_the_heat": 0.63}, "frequency_below_which_heat_is_carried_cm-1": {"50%": 46, "90%": 153}, "percent_of_heat_by_frequency_cm-1": {"0 to 20": 6, "20 to 40": 35, "40 to 60": 19, "60 to 80": 14, "80 to 100": 5, "100 to 120": 4, "120 to 140": 5, "140 to 160": 3, "160 to 180": 2, "180 to 200": 2, "over 200": 5}, "percent_of_heat_by_branch": {"1": 21, "2": 19, "3": 18, "4": 4, "5": 6, "6": 1, "7 to 84": 30}, "modes_that_carry_the_most_heat": [{"branch": 3, "at": "q = (0, 1/13, 0)", "equivalent_wavevectors": 2, "frequency_cm-1": 37, "speed_km_per_s": 5.8, "lifetime_ps": 17, "percent_of_heat": 6.7}, {"branch": 3, "at": "q = (1/5, 1/13, 0)", "equivalent_wavevectors": 4, "frequency_cm-1": 46, "speed_km_per_s": 5.3, "lifetime_ps": 6.1, "percent_of_heat": 3.3}, {"branch": 3, "at": "q = (1/5, 0, 0)", "equivalent_wavevectors": 2, "frequency_cm-1": 27, "speed_km_per_s": 4.7, "lifetime_ps": 13, "percent_of_heat": 2.8}, {"branch": 1, "at": "q = (1/5, 1/13, 0)", "equivalent_wavevectors": 4, "frequency_cm-1": 26, "speed_km_per_s": 2.9, "lifetime_ps": 15, "percent_of_heat": 2.4}, {"branch": 2, "at": "q = (1/5, 0, 0)", "equivalent_wavevectors": 2, "frequency_cm-1": 18, "speed_km_per_s": 3.1, "lifetime_ps": 24, "percent_of_heat": 2.3}, {"branch": 2, "at": "q = (1/5, 1/13, 1/3)", "equivalent_wavevectors": 8, "frequency_cm-1": 37, "speed_km_per_s": 2.8, "lifetime_ps": 6.6, "percent_of_heat": 2.1}, {"branch": 1, "at": "q = (0, 1/13, 0)", "equivalent_wavevectors": 2, "frequency_cm-1": 20, "speed_km_per_s": 3.2, "lifetime_ps": 17, "percent_of_heat": 2.1}, {"branch": 3, "at": "q = (0, 0, 1/3)", "equivalent_wavevectors": 2, "frequency_cm-1": 39, "speed_km_per_s": 4.1, "lifetime_ps": 7.5, "percent_of_heat": 2.1}], "heat_capacity_weighted_anharmonic_linewidth_percent_of_frequency": 4.2, "cubic_forces_at_classical_thermal_displacements_percent_of_harmonic": 27, "four_phonon_percent_of_heat_carrying_phonons_scattering": 12, "tunnelling_percent_of_conductivity": 26}, "structure": {"cell": {"a": 12.064, "b": 4.145, "c": 13.512}, "sites": [["Ca", "4c", 0.0665, 0.25, 0.1016], ["Ca", "4c", 0.2698, 0.25, 0.2896], ["Ca", "4c", 0.3471, 0.25, 0.0053], ["In", "4c", 0.0508, 0.25, 0.7], ["P", "4c", 0.0511, 0.25, 0.367], ["P", "4c", 0.1028, 0.25, 0.8865], ["P", "4c", 0.2526, 0.25, 0.6287]], "relaxed_in": "r²SCAN", "starting_structure": "a calculated one from the Materials Project"}, "ground_state": {"method": "r²SCAN", "program": "dft", "energy_above_hull_meV_per_atom": 0, "magnetic_order": "none"}, "notes_on_the_results": {"notes": ["The conductivity would be 11% higher without four-phonon scattering, and 1% lower in the relaxation-time approximation.", "Our own correction for the longest sound waves, which phono3py's mesh samples poorly, gives 12% of the conductivity.", "Tunnelling isn't calculated again for the mean values without four-phonon scattering, with one isotope of each element and in grains, but is held at 0.31 W/(m K).", "By the fitted force constants, the lowest optical mode at Γ is 56 cm⁻¹, moving the atoms mostly along a, with 46% of its kinetic energy on In, 30% on Ca (12% on Ca2 and 11% on Ca1) and 24% on P; and the lowest mode of the waves that double the cell, at q = (0, 0, 1/2), is 38 cm⁻¹, moving the atoms mostly along a, with 40% of its kinetic energy on In, 34% on Ca (12% on Ca1 and 11% on Ca2) and 27% on P. Under 40 cm⁻¹ the fit can be off by tens of cm⁻¹, and can hide a weak instability.", "At 600 K its phonons are strongly damped. Heat then also shifts their frequencies, which is left out, and can change the value by a third or more.", "A separate calculation of its harmonic spectrum, by frozen waves, found no imaginary mode at its own wavevectors."]}, "run_times": {"this_property": ["Drawing of randomly displaced supercells: 2 s on 4 vCPUs (AMD EPYC).", "r²SCAN single point, 54 runs: from 17 s (84 atoms, 4 k-points) to 99 s (140 atoms, 2×2×2 k-mesh) on 16 vCPUs, summing to 33 min.", "r²SCAN DFPT permittivity and Born charges with their ground state (28 atoms, 40 k-points, 176-point k-mesh for the density and further k-points of its own for the field's response): 4.3 min on 16 vCPUs (AMD EPYC).", "phono3py and FourPhonon, phonon Boltzmann transport with three-phonon scattering and randomly sampled four-phonon processes, after a fit of force constants to given forces (28 atoms, 195 three-phonon q-points): 7.5 min on 16 vCPUs (AMD EPYC).", "Together these used 12 vCPU-hours."]}}